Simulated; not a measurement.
{"formula": "Fe2NiPd", "space_group": "P4/mmm", "property": "magnetic ground state among collinear orders", "method": {"name": "r²SCAN", "program": "dft", "known_error": "On metals of V to Ni other than oxides and halides in our tests, it told rightly whether a magnet has a net moment or is an antiferromagnet in 82 of 96, made strong magnets' net moments 14% too large on average, and gave moments to 13 of 22 that have no magnetic order. Its competing phases and elements may have used any of our builds. Put on one zero, their energies agreed within 0.13 meV per atom in nine of ten, but about one magnetic run in fifty ended in another state."}, "notes": ["The moments are spins alone, and a site's is that within a sphere whose radius is about 0.4 of its atom's shortest bond.", "Moments that are too large can reverse the polarisation's sign, as they do in iron.", "r²SCAN puts the magnetic metals Cr, Fe and Co too low in energy beside many of their compounds, so one that has been made can seem unstable, most of all where that element is among its competing phases.", "In our tests r²SCAN made most magnetic metals' net moments too large, a few by over half. A weak moment can be several times too large, and even a large one may not be real."], "caution": "Some of these results are doubtful; see the notes after them.", "values": {"magnetic_order": "ferromagnetic", "kind_of_order_is_decided_in_this_method": true, "net_moment_μB_per_formula_unit": 7.01, "magnetisation_T": 1.64, "site_moments_μB": {"Fe": 3.11, "Ni": 0.81, "Pd": 0.34}, "spin_polarisation_at_fermi_level_percent": -54, "list_of_orders": [{"order": "parallel spins", "energy_meV_per_magnetic_atom": 0}, {"order": "spins opposed in none of the Fe–Fe pairs at 2.59 Å, none at 3.67 Å and half at 3.70 Å", "energy_meV_per_magnetic_atom": 54}, {"order": "spins opposed in none of the Fe–Fe pairs at 2.59 Å, none at 3.67 Å and all at 3.70 Å", "energy_meV_per_magnetic_atom": 135}, {"order": "spins opposed in half of the Fe–Fe pairs at 2.59 Å, all at 3.67 Å and none at 3.70 Å", "energy_meV_per_magnetic_atom": 166}, {"order": "spins opposed in all of the Fe–Fe pairs at 2.59 Å, none at 3.67 Å and all at 3.70 Å", "energy_meV_per_magnetic_atom": 203}]}, "structure": {"cell": {"a": 3.669, "c": 3.703}, "sites": [["Fe", "2e", 0, 0.5, 0.5], ["Ni", "1a", 0, 0, 0], ["Pd", "1c", 0.5, 0.5, 0]], "relaxed_in": "r²SCAN", "starting_structure": "a calculated one from the Alexandria database"}, "ground_state": {"method": "r²SCAN", "program": "dft", "energy_above_hull_meV_per_atom": 29}, "notes_on_the_results": {"notes": ["By their coarse meshes of k-points, the list's energies can be several meV off.", "The polarisation is averaged over about 0.1 eV, and is negative since it favours the minority spin.", "This is the lowest state found from 12 collinear starts. The list's distances and energies, per Fe or Ni atom, are from rougher runs with fewer k-points, on the structure relaxed from parallel spins. With the two compared states relaxed and with the full k-points, the best other state of short period (spins opposed in none of the pairs at 2.59 Å, none at 3.67 Å and all at 3.70 Å) lies 131 meV per Fe or Ni atom higher. An order that turns over less often, as with two layers up and two down, or unevenly, as with one spin in four, lies closer to parallel spins, at +56 meV per Fe or Ni atom with the full k-points, but isn't counted as the best other state. The list leaves out further states, from +180 up."]}}